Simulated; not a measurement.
{"formula": "La4BiTe2Se", "space_group": "P2/m", "property": "orbital make-up of the electronic states", "method": {"name": "r²SCAN+rVV10, with Löwdin's projections of the states", "program": "our DFT code", "known_error": "In our tests on 61 crystals, our DFT code and VASP agreed within 0.05 eV on a centre and 1 point on a share nine times in ten, but another choice of orbitals often changes a share by 10 to 60% of itself, and typically moves a centre by 0.1 eV, or by 0.3 for an early metal's d and 0.7 for a metal's p."}, "notes": ["Our DFT code projects the states on free atoms' orbitals, made orthogonal by Löwdin's method, and our own script averages over energy, so counts and shares are approximate.", "A shell's centre is the mean energy of the middle 80% of its filled states, over all its element's atoms, and its marks are the means around their 10% and 90% points. Its count includes its share of the bonds, so a formally empty shell has one too.", "Energies are from the Fermi level, and states are counted down to −12 eV, or −17 for La 5d, Bi 6s, Bi 6p, Te 5s, Te 5p and Se 4p. A shell may have gaps between its marks, so its centre is a mean and needn't be a level. Weight in a distant band can pull a mark far out, and the centre too.", "Densities of states are of both spins, and are converged to about 5%, except beside narrow peaks and in dips. Those at the Fermi level are averaged over about 0.1 eV, so beside a steep edge they take in its tail.", "The rest of the states lies in shells that aren't named, such as most elements' outer s, or in no orbital, as between the atoms. Most metals' empty p shells aren't projected on, so their neighbours' counts and shares take in part of that weight.", "The d shell of La is wide enough to take in part of the neighbours' states, so its weight in the filled states and at the Fermi level can be too high.", "The f shell of La is empty in the free atom, so its count is mixed in from other states, and its weight in the filled states and at the Fermi level depends much on the projection.", "These states are calculated without spin–orbit coupling, which would split Bi 6p, Se 4p and Te 5p."], "values": {"filled_shells": {"La 5d": {"electrons_per_atom": 2.1, "centre_eV": null, "lower_mark_eV": null, "upper_mark_eV": -0.3}, "La 4f": {"electrons_per_atom": 0.2, "centre_eV": -2.0, "lower_mark_eV": -4.4, "upper_mark_eV": -0.1}, "Bi 6s": {"electrons_per_atom": 1.5, "centre_eV": -10.99, "lower_mark_eV": -11.1, "upper_mark_eV": -10.9}, "Bi 6p": {"electrons_per_atom": 3.6, "centre_eV": -2.44, "lower_mark_eV": -3.5, "upper_mark_eV": -1.9}, "Te 5s": {"electrons_per_atom": 1.6, "centre_eV": -12.14, "lower_mark_eV": -12.4, "upper_mark_eV": -11.9}, "Te 5p": {"electrons_per_atom": 4.4, "centre_eV": -3.9, "lower_mark_eV": -4.8, "upper_mark_eV": -3.0}, "Se 4p": {"electrons_per_atom": 4.5, "centre_eV": -4.43, "lower_mark_eV": -5.0, "upper_mark_eV": -3.6}}, "states_at_the_fermi_level_per_eV_per_atom": 0.51, "mean_states_per_eV_per_atom_in_ranges_from_the_fermi_level": {"−1.5 to 0 eV": 0.25, "−0.3 to 0 eV": 0.44, "0 to 0.3 eV": 0.57, "0 to 1.5 eV": 2.26}, "shares_at_the_fermi_level_percent": {"La 5d": 71, "La 4f": 16, "Te 5p": 3, "Bi 6p": 2, "Se 4p": 1, "the rest": 6}, "states_at_the_fermi_level_per_eV_per_atom_of_its_element": {"La 5d": 0.73, "La 4f": 0.16, "Bi 6s": 0.003, "Bi 6p": 0.1, "Te 5s": 0.004, "Te 5p": 0.067, "Se 4p": 0.04}}, "structure": {"cell": {"a": 7.866, "b": 4.519, "c": 7.87, "beta": 109.27}, "sites": [["La", "2m", 0.2685, 0, 0.767], ["La", "2n", 0.2604, 0.5, 0.2421], ["Bi", "1a", 0, 0, 0], ["Te", "1f", 0, 0.5, 0.5], ["Te", "1g", 0.5, 0, 0.5], ["Se", "1e", 0.5, 0.5, 0]], "relaxed_in": "r²SCAN+rVV10", "starting_structure": "a calculated one from the Alexandria database"}, "ground_state": {"method": "r²SCAN+rVV10", "program": "our DFT code", "energy_above_hull_meV_per_atom": 22, "magnetic_order": "none"}, "notes_on_the_results": {"notes": ["Part of La 5d lies far down, among the s bands, which pull its lower mark down to −8.2 eV, and can pull its centre too, which comes out at −2.92 eV, so neither is given as a value.", "Within 1.5 eV of the Fermi level the density of states, per eV and atom and averaged over about 0.1 eV, is highest (10.95) at the upper end of that range. Within 1.5 eV of the Fermi level it is lowest (0.010) at −1.45 eV."]}, "run_times": {"this_property": ["Our DFT code, r²SCAN+rVV10 single point with density of states (8 atoms, 200 k-points, 1,215-point k-mesh for the density of states): 39 s on 16 vCPUs (AMD EPYC)."]}}